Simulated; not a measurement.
{"material": "amorphous SiO₂/largely crystalline HfO₂ with an oxide layer of 50% Mo and 50% Ta", "family": "dipole layers between amorphous silica and largely crystalline hafnia", "design": {"dopant": "Mo", "codopant": "Ta", "share": 50}, "added_cations_1e14_per_cm2": {"Mo": 3.63, "Ta": 3.63}, "method": "Learned potentials made this structure. NEP89 quenched the two films, and PET-MAD relaxed them, and then, with every mass set to 25 u, melted the middle of the stack at 5000 K, held it at 3200 K for 4.5 ps, cooled it to 1400 K in 9 ps and then to 100 K, and relaxed it. r²SCAN at 500 eV (PAW, Γ point, dipole correction) then relaxed it for up to 12 steps, towards 0.12 eV/Å. Atoms tagged 0 stayed where the potentials put them, and those tagged 2 moved as one body. The undoped stacks' and crystalline oxides' values were calculated beforehand in the DFT code, with the same PAW files. A threshold shift is the vacuum step of a blank, which is the same stack with a layer of HfO₂, less this stack's.", "check_against_measurements": "This method missed its check: for six elements, differences between mean shifts were 0.32 V off, where 0.25 was allowed and predicting no change gives 0.44. That supports a large change's direction, and not its size. The other quantities are unchecked. No measured shift was compared for Mo.", "limits": "There is no silicon channel, gate metal or fixed charge, and the layer was put at the interface by hand. The potentials have no explicit long-range electrostatics. PET-MAD's energies favour large dipoles more than r²SCAN's do, so it probably exaggerates differences between layers. The slab's free faces can set its gap. The melt's height is fixed by an assumed volume for each oxide, which the added thickness mostly repeats.", "note": "This is one small glass. Its step scatters from glass to glass by 0.6 to 1.2 V, depending on the layer, so only the mean of many is a prediction. A state's shares are as the DFT code divides it among the atoms, and another division would give other shares.", "zero_of_the_shifts": "The blank only adds HfO₂ to HfO₂, which should shift nothing, yet its vacuum step lies 0.26 ± 0.05 V from that of the stack with no layer, for an unknown cause. So the zero of these shifts is unsure by about that much, and those from the blank were mostly more negative than the measured ones.", "threshold_shift_of_all_cells_V": {"mean": -0.344, "standard_error": 0.074, "cells": 125, "mean_from_the_stack_with_no_layer": -0.078}, "r2SCAN": {"vacuum_step_hafnia_less_silica_eV": -1.188, "slab_gap_eV": 0.558, "highest_filled_state_shares": {"O": 0.31, "Si": 0.0, "Hf": 0.03, "Mo": 0.65, "Ta": 0.0}, "lowest_empty_state_shares": {"O": 0.39, "Si": 0.01, "Hf": 0.03, "Mo": 0.57, "Ta": 0.0}, "threshold_shift_V": -0.23, "largest_force_left_eV_per_angstrom": 0.292, "dopants": {"Mo": {"effective_coordination_number": 4.56, "oxygen_bond_angstrom": 1.861, "share_of_its_oxygens_on_Si": 0.18, "share_of_its_oxygens_on_Hf": 0.59}, "Ta": {"effective_coordination_number": 5.04, "oxygen_bond_angstrom": 1.944, "share_of_its_oxygens_on_Si": 0.45, "share_of_its_oxygens_on_Hf": 0.35}}, "Si_O_Si_bridges": 40, "oxygens_on_one_Si": 16, "O_O_bonds": 1}, "structure_from_the_learned_potentials": {"cell_angstrom": [10.5, 10.5, 30.0], "elements": "O O O O O O Si O O O O O Si Si O O Si O O Si O O Si Si O O O Si O Si Si O O O O O Si O O O Si O O Si Si Si O Si Si Si Si Si O O Si Si O O O O O Si O O Si O O O O O O O Hf O Hf Hf O Hf Hf Hf O Hf O O O O O O O Hf Hf O Hf Hf O O O O Hf O O O Hf O O O O Hf O O O O O Hf O O O Hf Hf Hf O Hf O O O Hf Hf O O O O O O O O O O Hf Hf O O O Hf O O O O Mo Ta O O O O O O O O O O Ta O O Ta Mo O O O O O Mo O Mo O Ta", "tags": "110111010000111101000011111101010110011010100010111110011111100110000001211121212222122121212111212211212112111221112111122221221122122221211122111111111111111111111111111111", "positions_angstrom": [[8.219, 4.095, 11.334], [2.262, 1.696, 14.644], [5.738, 10.232, 6.137], [4.569, 8.414, 12.739], [2.132, 9.299, 17.689], [0.95, 7.514, 9.337], [6.43, 6.566, 7.365], [0.639, 8.889, 11.637], [1.25, 0.537, 7.25], [0.655, 1.933, 5.13], [3.642, 8.702, 6.575], [6.142, 5.999, 8.887], [8.113, 4.179, 12.958], [4.721, 6.119, 9.647], [10.062, 1.275, 8.909], [4.782, 0.634, 15.496], [0.728, 7.141, 7.766], [2.172, 1.771, 9.347], [9.621, 7.134, 5.22], [8.644, 1.46, 8.104], [10.139, 5.967, 7.524], [3.02, 0.403, 5.457], [5.238, 2.842, 13.366], [9.433, 1.485, 12.905], [9.26, 8.414, 13.361], [8.682, 1.502, 11.476], [0.203, 4.955, 16.83], [2.048, 6.202, 14.481], [0.461, 9.756, 5.024], [3.886, 7.042, 12.254], [0.999, 1.764, 8.287], [3.757, 4.768, 9.41], [2.16, 6.698, 7.114], [2.48, 9.656, 9.866], [6.314, 2.35, 10.95], [4.944, 6.432, 6.651], [1.363, 0.512, 5.634], [7.934, 2.567, 9.054], [2.441, 6.69, 16.026], [7.773, 0.113, 7.878], [3.225, 0.514, 9.402], [8.379, 9.39, 5.708], [8.842, 5.316, 13.835], [7.14, 9.61, 6.765], [4.124, 10.233, 6.515], [3.674, 7.267, 7.286], [4.264, 3.285, 12.118], [10.28, 2.947, 6.114], [1.688, 8.375, 10.483], [5.867, 0.502, 16.728], [1.678, 0.634, 13.571], [7.838, 2.644, 10.652], [1.07, 7.288, 13.796], [0.056, 8.493, 7.171], [9.87, 8.713, 5.718], [4.756, 2.609, 10.728], [2.619, 7.352, 11.309], [3.028, 0.043, 12.909], [6.63, 3.714, 13.404], [9.989, 7.329, 19.238], [7.588, 7.373, 15.404], [9.252, 5.818, 6.167], [8.962, 2.128, 6.653], [4.938, 6.311, 11.243], [0.393, 8.594, 13.209], [9.746, 4.379, 5.524], [3.961, 7.389, 8.881], [6.796, 8.162, 7.428], [7.65, 5.815, 6.573], [4.055, 0.388, 8.008], [0.745, 3.134, 7.43], [4.23, 1.097, 10.505], [5.175, 6.738, 23.445], [0.947, 2.677, 18.869], [6.973, 3.018, 20.75], [7.093, 7.866, 17.468], [5.174, 2.854, 24.919], [6.94, 8.217, 20.843], [3.424, 4.15, 24.549], [1.727, 0.569, 19.018], [1.675, 2.854, 24.921], [6.926, 9.401, 24.546], [10.425, 0.371, 23.16], [6.924, 2.9, 22.964], [1.128, 4.852, 14.472], [5.177, 8.106, 24.916], [5.174, 0.046, 24.971], [5.147, 1.909, 21.381], [3.423, 2.899, 22.964], [10.348, 8.337, 20.915], [3.425, 9.4, 24.546], [8.673, 6.928, 21.251], [6.922, 4.15, 24.549], [0.138, 3.304, 20.929], [8.576, 4.416, 20.837], [1.734, 4.344, 21.322], [3.425, 0.372, 23.157], [8.841, 1.841, 21.146], [8.673, 6.736, 23.447], [10.428, 8.15, 22.96], [1.546, 1.775, 21.235], [5.343, 9.435, 20.92], [10.425, 9.398, 24.548], [3.036, 10.011, 20.115], [3.426, 5.622, 23.159], [9.266, 9.39, 15.963], [5.183, 4.241, 20.375], [1.674, 6.736, 23.444], [5.421, 1.226, 13.207], [5.49, 4.928, 17.438], [6.621, 9.44, 13.749], [8.675, 8.105, 24.918], [8.674, 0.047, 24.976], [4.894, 5.867, 19.129], [8.099, 4.026, 16.012], [7.47, 3.608, 18.772], [10.426, 2.898, 22.966], [9.158, 0.921, 16.208], [8.687, 0.299, 19.73], [3.355, 3.252, 20.893], [0.239, 10.072, 20.034], [5.176, 1.487, 23.446], [3.426, 8.149, 22.962], [1.674, 5.296, 24.972], [5.174, 5.296, 24.973], [3.475, 8.21, 20.851], [1.675, 1.486, 23.448], [8.676, 2.855, 24.921], [10.491, 4.863, 19.37], [5.071, 6.911, 21.226], [8.671, 5.296, 24.975], [6.923, 5.622, 23.159], [1.652, 7.441, 21.289], [6.928, 8.15, 22.961], [1.674, 8.104, 24.915], [6.927, 0.374, 23.158], [1.676, 0.045, 24.974], [4.898, 0.55, 19.811], [10.424, 4.15, 24.55], [0.896, 9.828, 14.152], [3.493, 7.349, 19.012], [9.756, 0.792, 18.072], [8.677, 1.487, 23.449], [10.422, 5.622, 23.161], [2.557, 1.179, 17.16], [3.383, 6.15, 13.532], [8.383, 6.074, 17.768], [8.054, 8.892, 14.656], [4.652, 10.018, 13.787], [0.538, 1.346, 12.662], [6.787, 6.731, 19.378], [3.834, 8.932, 15.286], [9.219, 3.025, 13.482], [3.399, 1.89, 19.43], [4.693, 3.63, 9.423], [5.103, 10.304, 17.98], [5.108, 2.254, 17.192], [2.9, 4.79, 18.979], [2.554, 3.667, 16.672], [6.675, 3.533, 17.138], [7.26, 1.513, 16.643], [6.793, 9.629, 16.305], [9.923, 4.231, 15.186], [8.895, 5.851, 19.456], [8.821, 0.563, 14.088], [10.311, 2.462, 15.708], [4.512, 3.208, 14.766], [7.58, 9.14, 18.97], [8.559, 9.473, 21.255], [1.397, 4.285, 18.087], [6.857, 1.266, 19.638], [3.418, 2.222, 16.036], [5.196, 7.503, 17.306], [3.34, 8.148, 16.921]]}, "structure_after_r2SCAN": {"cell_angstrom": [10.5, 10.5, 30.0], "elements": "O O O O O O Si O O O O O Si Si O O Si O O Si O O Si Si O O O Si O Si Si O O O O O Si O O O Si O O Si Si Si O Si Si Si Si Si O O Si Si O O O O O Si O O Si O O O O O O O Hf O Hf Hf O Hf Hf Hf O Hf O O O O O O O Hf Hf O Hf Hf O O O O Hf O O O Hf O O O O Hf O O O O O Hf O O O Hf Hf Hf O Hf O O O Hf Hf O O O O O O O O O O Hf Hf O O O Hf O O O O Mo Ta O O O O O O O O O O Ta O O Ta Mo O O O O O Mo O Mo O Ta", "tags": "110111010000111101000011111101010110011010100010111110011111100110000001211121212222122121212111212211212112111221112111122221221122122221211122111111111111111111111111111111", "positions_angstrom": [[8.23, 4.288, 11.216], [2.266, 1.984, 14.567], [5.738, 10.232, 6.137], [4.556, 8.61, 12.717], [2.094, 9.577, 17.641], [0.961, 7.538, 9.329], [6.43, 6.566, 7.365], [0.637, 9.014, 11.573], [1.25, 0.537, 7.25], [0.655, 1.933, 5.13], [3.642, 8.702, 6.575], [6.142, 5.999, 8.887], [8.1, 4.399, 12.842], [4.742, 6.178, 9.685], [10.06, 1.271, 8.902], [4.803, 0.852, 15.46], [0.728, 7.141, 7.766], [2.164, 1.768, 9.352], [9.621, 7.134, 5.22], [8.644, 1.46, 8.104], [10.139, 5.967, 7.524], [3.02, 0.403, 5.457], [5.238, 3.027, 13.314], [9.427, 1.722, 12.846], [9.271, 8.637, 13.317], [8.673, 1.7, 11.419], [0.091, 5.162, 16.809], [2.022, 6.42, 14.474], [0.461, 9.756, 5.024], [3.899, 7.211, 12.269], [0.999, 1.764, 8.287], [3.728, 4.859, 9.504], [2.16, 6.698, 7.114], [2.519, 9.681, 9.842], [6.304, 2.577, 10.857], [4.944, 6.432, 6.651], [1.363, 0.512, 5.634], [7.95, 2.63, 8.986], [2.4, 6.904, 16.02], [7.773, 0.113, 7.878], [3.25, 0.545, 9.406], [8.379, 9.39, 5.708], [8.778, 5.543, 13.751], [7.14, 9.61, 6.765], [4.124, 10.233, 6.515], [3.674, 7.267, 7.286], [4.236, 3.398, 12.055], [10.28, 2.947, 6.114], [1.688, 8.434, 10.464], [5.882, 0.682, 16.646], [1.696, 0.91, 13.509], [7.838, 2.82, 10.575], [1.099, 7.554, 13.797], [0.056, 8.493, 7.171], [9.87, 8.713, 5.718], [4.73, 2.696, 10.683], [2.623, 7.443, 11.313], [3.045, 0.301, 12.852], [6.622, 3.911, 13.268], [9.807, 7.733, 19.192], [7.7, 7.63, 15.505], [9.252, 5.818, 6.167], [8.962, 2.128, 6.653], [4.965, 6.463, 11.266], [0.405, 8.825, 13.162], [9.746, 4.379, 5.524], [3.961, 7.389, 8.881], [6.796, 8.162, 7.428], [7.65, 5.815, 6.573], [4.055, 0.388, 8.008], [0.745, 3.134, 7.43], [4.292, 1.154, 10.462], [5.063, 7.071, 23.43], [0.775, 2.956, 18.952], [6.856, 3.302, 20.731], [7.061, 8.101, 17.499], [5.062, 3.187, 24.903], [6.855, 8.513, 20.824], [3.312, 4.483, 24.533], [1.655, 0.874, 18.937], [1.563, 3.188, 24.906], [6.814, 9.734, 24.531], [10.313, 0.704, 23.145], [6.812, 3.233, 22.949], [1.053, 5.11, 14.439], [5.065, 8.439, 24.901], [5.062, 0.38, 24.955], [5.012, 2.185, 21.366], [3.31, 3.232, 22.948], [10.257, 8.672, 20.869], [3.313, 9.734, 24.531], [8.579, 7.215, 21.255], [6.81, 4.483, 24.533], [0.006, 3.617, 20.895], [8.478, 4.672, 20.797], [1.607, 4.655, 21.315], [3.313, 0.705, 23.141], [8.749, 2.139, 21.144], [8.56, 7.07, 23.431], [10.316, 8.484, 22.945], [1.486, 2.104, 21.276], [5.226, 9.695, 20.892], [10.313, 9.731, 24.532], [2.927, 10.27, 20.062], [3.314, 5.956, 23.144], [9.373, 9.733, 15.844], [5.101, 4.518, 20.435], [1.562, 7.069, 23.429], [5.468, 1.414, 13.165], [5.448, 5.401, 17.398], [6.602, 9.593, 13.85], [8.563, 8.438, 24.902], [8.562, 0.38, 24.96], [4.807, 6.088, 19.181], [8.032, 4.269, 15.961], [7.22, 3.824, 18.713], [10.313, 3.231, 22.951], [8.962, 1.225, 16.147], [8.576, 0.598, 19.723], [3.187, 3.528, 20.861], [0.138, 10.415, 19.975], [5.064, 1.82, 23.43], [3.314, 8.483, 22.946], [1.562, 5.629, 24.956], [5.062, 5.629, 24.958], [3.373, 8.483, 20.805], [1.562, 1.82, 23.433], [8.564, 3.189, 24.906], [10.456, 5.272, 19.377], [4.965, 7.189, 21.224], [8.559, 5.629, 24.959], [6.811, 5.956, 23.143], [1.544, 7.749, 21.263], [6.816, 8.484, 22.945], [1.562, 8.438, 24.9], [6.815, 0.708, 23.143], [1.563, 0.379, 24.958], [4.793, 0.826, 19.814], [10.312, 4.483, 24.535], [0.908, 10.087, 14.05], [3.452, 7.589, 18.968], [9.504, 1.097, 18.004], [8.564, 1.821, 23.434], [10.31, 5.956, 23.145], [2.463, 1.483, 17.09], [3.382, 6.341, 13.557], [8.285, 6.254, 17.783], [8.125, 9.111, 14.66], [4.639, 10.234, 13.77], [0.531, 1.59, 12.597], [6.684, 7.034, 19.362], [3.721, 9.203, 15.214], [9.215, 3.272, 13.392], [3.286, 2.137, 19.404], [4.46, 3.62, 9.329], [5.093, 10.709, 17.952], [4.853, 2.786, 17.167], [2.89, 4.931, 18.989], [2.436, 4.003, 16.546], [6.513, 3.897, 17.053], [7.043, 1.887, 16.565], [6.987, 9.971, 16.356], [9.84, 4.461, 15.133], [8.823, 6.145, 19.457], [8.754, 0.827, 14.009], [10.208, 2.683, 15.643], [4.552, 3.449, 14.706], [7.45, 9.437, 18.98], [8.471, 9.771, 21.244], [1.289, 4.616, 18.103], [6.752, 1.541, 19.685], [3.336, 2.594, 16.03], [5.167, 8.009, 17.205], [3.271, 8.41, 16.867]]}, "run_times": ["melt and quench of 2 cells with the learned potential PET-MAD, 64 runs (174 atoms): 3,138 to 5,772 s each on 4 vCPUs (AMD EPYC, Intel Xeon).", "r²SCAN relaxation, 128 runs (174 atoms): 139 to 947 s each on 16 vCPUs (AMD EPYC, Intel Xeon).", "HSE06 single point, 4 runs (174 atoms): 534 to 1,585 s each on 16 vCPUs (AMD EPYC, Intel Xeon)."]}